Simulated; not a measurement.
{"formula": "C20H28Cu3N4O16", "space_group": "P-1", "property": "surface energy and band edges", "of": {"face": "(1 0 0)", "terminations": ["half a plane of H, with 2 H at 0.62 Å, CH (out of CHO) at 0.93 Å, N (out of CuN2) at 1.12 Å, H (out of CH) at 1.86 Å, C (out of CO2) at 2.10 Å, half a plane of H at 2.25 Å, Cu (out of CuO) at 2.96 Å, H at 3.08 Å, CO at 3.33 Å, H at 3.48 Å, C2HN (out of C2H3N) at 3.96 Å and H at 4.29 Å beneath it as cut", "2 H (out of C2H3N), with H2O2 at 0.69 Å, O (out of CuO) at 0.93 Å, C at 1.52 Å, half a plane of H at 1.64 Å, 2 O (out of CO2) at 1.79 Å, C (out of CH) at 1.99 Å, 2 H at 2.27 Å, CHO at 2.56 Å, CuN (out of CuN2) at 2.76 Å, O (out of CHO) at 2.98 Å, CH at 3.51 Å, CO2 at 3.73 Å, half a plane of H at 3.90 Å and C at 3.99 Å beneath it as cut"]}, "method": {"name": "r²SCAN+rVV10 on a slab", "program": "dft"}, "notes": ["The cut isn't flat, but goes round some atoms.", "The cut breaks 2.3 Cu–O (2.01 to 2.33 Å) bonds per nm², besides 4.5 H···O (1.91 to 2.07 Å) hydrogen bonds, for the two new faces together.", "The slab's two sides differ, so its energy and stress are their means, and any pair of numbers is in the order of the terminations.", "The slab is bare and stoichiometric. A learned potential (PET-OMat) chose its cut.", "The remaining notes are on the crystal's structure and ground state.", "r²SCAN binds monovalent Cu in oxides too weakly against divalent Cu and the metal, by about 0.1 eV for each Cu atom in our test against measurement. So it makes Cu₂O unstable against CuO and Cu, though the real one is stable.", "Without a U, the gap in r²SCAN+rVV10 of a compound with moments on an open d shell can be several times too narrow.", "r²SCAN+rVV10 can choose the wrong magnetic order, or give one to a crystal that really has none."], "caution": "Some of these results are doubtful; see the notes after them.", "values": {"mean_surface_energy_J_per_m2": null, "ionisation_energy_eV": null, "electron_affinity_eV": null}, "structure": {"cell": {"a": 7.559, "b": 8.784, "c": 10.204, "alpha": 98.8, "beta": 90.23, "gamma": 100.88}, "sites": [["N", "2i", 0.0003, 0.5928, 0.314], ["N", "2i", 0.3706, 0.7645, 0.3137], ["H", "2i", 0.0278, 0.1874, 0.7319], ["H", "2i", 0.0627, 0.452, 0.7764], ["H", "2i", 0.0695, 0.4757, 0.6237], ["H", "2i", 0.1003, 0.9536, 0.5026], ["H", "2i", 0.1501, 0.2441, 0.5939], ["H", "2i", 0.1536, 0.7737, 0.5251], ["H", "2i", 0.265, 0.0373, 0.8136], ["H", "2i", 0.2802, 0.5375, 0.9549], ["H", "2i", 0.2848, 0.7941, 0.966], ["H", "2i", 0.3192, 0.1339, 0.4172], ["H", "2i", 0.3752, 0.9336, 0.0724], ["H", "2i", 0.3685, 0.5785, 0.8216], ["H", "2i", 0.3947, 0.8103, 0.7041], ["H", "2i", 0.4276, 0.3074, 0.8021], ["Cu", "1a", 0, 0, 0], ["Cu", "2i", 0.2484, 0.5449, 0.3152], ["C", "2i", 0.0225, 0.2438, 0.6443], ["C", "2i", 0.1034, 0.2328, 0.2053], ["C", "2i", 0.1328, 0.8456, 0.45], ["C", "2i", 0.1667, 0.3012, 0.0783], ["C", "2i", 0.3011, 0.8849, 0.3764], ["C", "2i", 0.3873, 0.0554, 0.7598], ["C", "2i", 0.3817, 0.0396, 0.3693], ["C", "2i", 0.444, 0.524, 0.5612], ["C", "2i", 0.4607, 0.9299, 0.6989], ["C", "2i", 0.4771, 0.2062, 0.753], ["O", "2i", 0.0295, 0.0899, 0.1887], ["O", "2i", 0.1312, 0.2071, 0.9708], ["O", "2i", 0.1292, 0.3199, 0.3155], ["O", "2i", 0.2465, 0.4405, 0.0908], ["O", "2i", 0.2764, 0.6015, 0.8842], ["O", "2i", 0.2764, 0.9007, 0.0081], ["O", "2i", 0.2971, 0.5613, 0.5405], ["O", "2i", 0.4883, 0.4777, 0.3253]], "relaxed_in": "r²SCAN+rVV10", "starting_structure": "a measured one from the Crystallography Open Database", "slab": {"atoms": 213, "thickness_A": 22.3, "surface_cell": {"a": 8.78, "b": 10.2, "gamma": 98.8}}}, "ground_state": {"method": "r²SCAN+rVV10", "program": "dft", "energy_above_hull_meV_per_atom": 167, "magnetic_order": "ferrimagnetic", "kind_of_order_is_decided_in_this_method": false}, "notes_on_the_results": {"notes": ["Those differ slightly, which adds to the error of any difference between the runs, and can by itself fail a check.", "As cut, the slab has an electric field inside, from a polar cut or from charge that passes between its sides, and it wasn't relaxed. Another termination of this face needn't have one. Such a field tilts a slab's levels, and makes its energy depend on its thickness. So its figures are unreliable, and none is given as a value.", "The remaining notes are on the crystal's structure and ground state.", "The magnetic order is undecided, since the lowest states are too close to rank with confidence."], "on_the_method": {"known_error": "None applies, since it gives no value."}}, "run_times": {"this_property": ["The learned potential PET-OMat, first guess at the structure, which DFT may not use (71 atoms): 36 s on 4 vCPUs (AMD EPYC).", "The learned potential PET-OMat, screening and relaxations of candidate slabs, 8 runs: from 8 s (at most 96 atoms) to 26 min (at most 200 atoms, 9 faces) on 16 vCPUs (AMD EPYC), summing to 55 min.", "r²SCAN+rVV10 relaxation in a fixed cell, 3 runs (spin-polarised, cell with vacuum): from 5.8 min (142 atoms, 4 k-points, 16 steps) to 44 min (213 atoms, 9 k-points, 23 steps) on 16 vCPUs (Intel Xeon), summing to 56 min.", "r²SCAN+rVV10 single point, 14 runs (spin-polarised): from 18 s (71 atoms, 16 k-points) to 12 min (213 atoms, 16 k-points, cell with vacuum) on 16 vCPUs, summing to 39 min.", "r²SCAN+rVV10 single point, 2 runs (213 atoms, 42 k-points, spin-polarised, cell with vacuum): 7.7 to 27 min each on 32 vCPUs.", "r²SCAN+rVV10 relaxation in a fixed cell (142 atoms, 6 k-points, spin-polarised, cell with vacuum, 40 steps): 2.2 h on 16 vCPUs (Intel Xeon).", "r²SCAN+rVV10 single point with band energies, 2 runs (spin-polarised): 20 s (71 atoms, 12 k-points, bands at 1 k-point) and 8.3 min (213 atoms, 16 k-points, bands at 20 k-points, cell with vacuum) on 16 vCPUs.", "HSE06 single point with band energies (71 atoms, 12 k-points, bands at 5 k-points, spin-polarised): 1.7 min on 32 vCPUs (Intel Xeon).", "Together these used 98 vCPU-hours.", "These runs were for 6 cuts of its faces together."]}}